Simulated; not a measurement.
{"formula": "Rh4Ge3As", "space_group": "Pm", "property": "electric field gradients and quadrupole couplings", "method": {"name": "r²SCAN", "program": "dft", "known_error": "In our tests on 74 crystals, 83 quadrupole couplings of various elements lay typically 10% from the measured ones, and within 25% four times in five, though small ones can be far off."}, "notes": ["The gradients are for atoms at rest. Vzz is the tensor's principal value of largest size. A coupling is the size of eQVzz/h, for the isotope's tabulated quadrupole moment Q (Stone, IAEA, INDC(NDS)-0833, 2021). A site's number counts its element's sites in the structure's order."], "structure": {"cell": {"a": 5.601, "b": 3.443, "c": 6.315, "beta": 89.95}, "sites": [["Rh", "1a", 0, 0, 0], ["Rh", "1a", 0.496, 0, 0.9062], ["Rh", "1b", 0.0004, 0.5, 0.4087], ["Rh", "1b", 0.4976, 0.5, 0.5043], ["Ge", "1a", 0.3103, 0, 0.2759], ["Ge", "1a", 0.8004, 0, 0.6275], ["Ge", "1b", 0.6871, 0.5, 0.1336], ["As", "1b", 0.186, 0.5, 0.7772]], "relaxed_in": "r²SCAN", "starting_structure": "a calculated one from the Open Quantum Materials Database"}, "values": {"sites": {"Rh1": {"Vzz_1e21_V_per_m2": 7.01, "asymmetry": 0.42}, "Rh2": {"Vzz_1e21_V_per_m2": 5.59, "asymmetry": 0.74}, "Rh3": {"Vzz_1e21_V_per_m2": 4.76, "asymmetry": 0.35}, "Rh4": {"Vzz_1e21_V_per_m2": 5.0, "asymmetry": 0.63}, "Ge1": {"Vzz_1e21_V_per_m2": -7.87, "asymmetry": 0.1, "isotope": "73Ge", "quadrupole_coupling_size_MHz": 37.3, "highest_NQR_line_MHz": 6.21}, "Ge2": {"Vzz_1e21_V_per_m2": -8.9, "asymmetry": 0.5, "isotope": "73Ge", "quadrupole_coupling_size_MHz": 42.2, "highest_NQR_line_MHz": 6.89}, "Ge3": {"Vzz_1e21_V_per_m2": -7.95, "asymmetry": 0.17, "isotope": "73Ge", "quadrupole_coupling_size_MHz": 37.7, "highest_NQR_line_MHz": 6.27}, "As": {"Vzz_1e21_V_per_m2": -9.07, "asymmetry": 0.27, "Vzz_axis": "at 13° to its shortest bond (to Rh)", "isotope": "75As", "quadrupole_coupling_size_MHz": 68.2, "highest_NQR_line_MHz": 34.5}}}, "ground_state": {"method": "r²SCAN", "program": "dft", "energy_above_hull_meV_per_atom": 0, "magnetic_order": "none"}, "notes_on_the_results": {"notes": ["By Löwdin's projections, As's p orbital along the axis of Vzz holds 1.19 electrons, and the two across it 1.08 each on average. These counts move charge from anions to cations, so they compare only between sites with like neighbours, and to about 0.03 electron. In our tests an imbalance of under 0.2 electron followed the gradient poorly.", "At Rh1, Rh2, Rh3, Rh4, Ge1, Ge2 and Ge3, a coarser mesh of k-points may change the gradient by up to a quarter, or by 0.04 × 10²¹ V/m² where it is small."]}, "run_times": {"this_property": ["r²SCAN single point with electric field gradients, 2 runs (8 atoms): 28 s (1,456 k-points) and 61 s (3,300 k-points) on 16 vCPUs (AMD EPYC).", "r²SCAN single point (8 atoms, 672 k-points): 22 s on 16 vCPUs (AMD EPYC).", "Together these used 30 vCPU-minutes."]}}